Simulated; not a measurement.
{"material": "amorphous Ge₄₀Zr₄₀Hf₂₀ oxide", "family": "optical oxide films and glasses", "design": {"base": "Hf", "second": "Ge", "second_percent": 40, "third": "Zr", "third_percent": 40, "fourth": null, "fourth_percent": 0}, "nominal_atomic_percent": {"Ge": 13.33, "Hf": 6.67, "O": 66.67, "Zr": 13.33}, "method": "One cell of this glass, which learned potentials quenched from the melt and DFT then relaxed. One cell's values scatter about the glass's. Springs kept the hot anions from pairing. So fast a quench leaves more disorder than a real glass has, and the composition may really crystallise or unmix. VASP then calculated the cells in r²SCAN+rVV10 at one k-point, without spin. A cell counts as relaxed if no force is over 0.15 eV/Å. A learned potential proposes how the ions follow a strain or a field, and directions in which it slides are pinned. That can leave one cell's modulus a fifth too high. The moduli are Voigt's averages, an upper bound. Neighbours are counted within 1.32 times the cation's usual distance to its three nearest anions, and their means are over the cations. The mean bond length averages each kind of bond's median. The formation energy is from the elements' crystals and molecules, whose runs had their own cutoff and k-meshes, with no correction. The electrons' responses are plain r²SCAN's. The spectrum is of independent electrons on a finer mesh, with the empty bands raised by HSE06's shift. Tauc's line is fitted where α is 30,000 to 200,000 per cm, and no gap is given where it ends well below the cells' lowest transitions. The index is at 633 nm, from ε∞ in a finite field, with that spectrum's dispersion.", "check_against_measurements": {"summary": "Against measurements on dense films and bulk glasses of oxides and oxynitrides, this method's mean error, and its root-mean-square error in a change, were: density 1% low and 5% (45 cases); Young's modulus 18% low and 21% (29 cases); index 1% high and 3% (34 cases); dielectric constant κ 3% low and 37% (76 cases); Tauc gap 13% low and 23% (31 cases, and 1 with no value). Over amorphous materials of all sorts, they were 1% high and 2% for 50 bond lengths, and 1% high and 13% for 53 coordination numbers. No formation energy or thermal conductivity was compared.", "properties": {"density": {"bar": "met", "least_change_taken_as_resolved": "12%"}, "Young's modulus": {"bar": "missed, with an error in a change of 21% (23% among films), against a bar of 11% and 64% for predicting no change", "least_change_taken_as_resolved": "26%"}, "refractive index": {"bar": "missed, with an error in a change of 4.1% among films, against a bar of 3.5% and 19% for predicting no change", "least_change_taken_as_resolved": "7%"}, "dielectric constant κ": {"bar": "missed, with an error in a change of 37% (45% among films), against a bar of 15% and 90% for predicting no change", "least_change_taken_as_resolved": "57%"}, "Tauc gap": {"bar": "missed, with an error in a change of 23%, against a bar of 9% and 39% for predicting no change", "least_change_taken_as_resolved": "26%"}, "mean bond length": {"bar": "missed, with an error in a change of 2.7% among films, against a bar of 2% and 22% for predicting no change", "least_change_taken_as_resolved": "4%"}, "mean coordination number": {"bar": "missed, with an error in a change of 13% (15% among films), against a bar of 10% and 69% for predicting no change", "least_change_taken_as_resolved": "17%"}}}, "known_limit": "In the comparison with measurements, five of nine films with much La or Zr had a calculated κ of 1.6 to 1.8 times the measured one, though two of LaLuO₃ had a third too little. So a rise in κ that comes from adding either may not be real.", "atoms_in_the_cell": {"Ge": 13, "Hf": 7, "O": 66, "Zr": 13}, "density_g_per_cm3": 5.871, "youngs_modulus_gpa": 129.944, "mean_coordination": 5.667, "mean_bond_length_angstrom": 2.017, "formation_energy_ev_per_atom": -2.898, "static_dielectric_constant": 14.878, "refractive_index": 2.013, "tauc_gap_ev": 4.923, "bulk_modulus_gpa": 103.089, "shear_modulus_gpa": 50.369, "electronic_dielectric_constant": 3.934, "hse06_gap_between_levels_at_gamma_ev": 4.685, "failures": [], "structure_from_the_learned_potential": {"cubic_cell_side_angstrom": 10.836, "positions_angstrom": {"Ge": [[5.862, 6.065, 9.149], [6.069, 7.637, 6.444], [9.956, 10.412, 6.331], [6.402, 3.105, 6.042], [8.044, 5.673, 5.349], [6.877, 6.542, 2.448], [3.478, 5.966, 2.132], [3.39, 7.274, 9.948], [5.809, 1.115, 10.185], [6.171, 3.76, 2.762], [3.183, 10.622, 8.76], [9.554, 7.209, 8.799], [4.743, 8.159, 3.609]], "Hf": [[1.278, 2.365, 7.24], [3.722, 4.627, 7.32], [1.961, 10.053, 0.92], [8.58, 5.109, 0.253], [3.337, 0.266, 5.277], [0.015, 5.472, 6.694], [3.035, 3.462, 4.083]], "O": [[6.809, 4.887, 1.435], [3.296, 5.691, 0.379], [6.909, 10.756, 3.229], [4.837, 7.501, 5.233], [9.064, 3.423, 10.069], [9.4, 0.707, 10.832], [9.846, 6.593, 10.451], [10.815, 1.074, 5.896], [1.693, 4.377, 6.813], [7.492, 5.91, 9.606], [1.124, 6.913, 5.686], [4.671, 2.182, 0.136], [6.669, 2.266, 2.009], [0.923, 0.952, 1.576], [3.193, 8.868, 8.596], [0.889, 3.19, 3.867], [0.316, 9.596, 7.507], [2.526, 2.165, 5.597], [8.852, 9.383, 1.944], [3.806, 4.731, 5.328], [9.063, 6.159, 7.46], [7.397, 4.514, 6.42], [9.34, 0.351, 3.598], [5.563, 6.227, 7.394], [1.662, 3.284, 0.375], [0.811, 9.117, 2.29], [4.848, 4.656, 9.271], [9.707, 5.285, 4.892], [10.253, 9.144, 4.98], [9.049, 0.33, 7.889], [5.974, 3.014, 4.367], [1.675, 10.681, 4.04], [8.425, 6.744, 1.69], [7.639, 7.368, 5.579], [10.234, 3.503, 7.175], [5.151, 7.389, 10.023], [9.01, 8.818, 8.988], [9.605, 2.303, 2.112], [0.055, 6.957, 3.002], [2.145, 5.055, 2.889], [7.085, 5.354, 3.807], [6.656, 8.145, 3.299], [4.434, 4.259, 2.523], [7.003, 1.555, 8.992], [6.516, 0.183, 0.635], [10.26, 4.579, 1.332], [1.887, 0.096, 9.892], [4.44, 9.871, 3.734], [3.062, 7.493, 3.175], [2.596, 8.171, 0.32], [0.074, 1.739, 8.941], [3.836, 1.624, 3.528], [5.062, 3.138, 7.094], [5.218, 0.397, 6.055], [6.257, 8.963, 7.478], [0.41, 6.886, 8.227], [5.099, 6.857, 2.196], [2.58, 9.105, 5.705], [2.775, 3.136, 8.596], [0.203, 9.128, 10.72], [8.164, 10.17, 5.889], [4.892, 0.16, 8.982], [2.944, 6.42, 8.421], [7.612, 1.946, 6.551], [3.835, 10.529, 1.192], [2.578, 0.525, 7.315]], "Zr": [[5.125, 0.55, 2.377], [1.244, 8.51, 4.159], [10.145, 8.039, 1.329], [8.226, 9.439, 3.982], [8.294, 0.763, 1.796], [10.715, 2.436, 0.404], [0.285, 1.22, 3.554], [3.398, 3.633, 10.436], [8.96, 2.371, 8.258], [0.102, 4.967, 3.1], [1.798, 8.097, 7.277], [10.373, 10.42, 9.388], [6.691, 0.108, 7.272]]}}, "structure_relaxed_by_dft": {"cubic_cell_side_angstrom": 10.785, "positions_angstrom": {"Ge": [[5.878, 6.083, 9.081], [5.975, 7.616, 6.355], [9.911, 10.335, 6.31], [6.305, 3.017, 6.007], [8.058, 5.665, 5.512], [6.85, 6.5, 2.44], [3.443, 5.929, 2.118], [3.377, 7.25, 9.92], [5.81, 1.114, 10.158], [6.175, 3.806, 2.806], [3.179, 10.569, 8.747], [9.339, 7.125, 8.714], [4.711, 8.134, 3.522]], "Hf": [[1.298, 2.346, 7.216], [3.742, 4.613, 7.288], [1.958, 10.032, 0.95], [8.544, 5.096, 0.24], [3.32, 0.245, 5.256], [0.072, 5.421, 6.619], [3.07, 3.461, 4.085]], "O": [[6.766, 4.905, 1.362], [3.254, 5.676, 0.355], [6.88, 10.724, 3.251], [4.743, 7.494, 5.159], [8.985, 3.43, 9.983], [9.355, 0.731, 0.03], [9.796, 6.577, 10.376], [0.006, 1.051, 5.887], [1.73, 4.325, 6.743], [7.576, 6.039, 9.438], [1.178, 6.848, 5.659], [4.701, 2.187, 0.194], [6.721, 2.315, 2.057], [0.905, 0.954, 1.577], [3.175, 8.811, 8.574], [0.899, 3.195, 3.92], [0.318, 9.551, 7.505], [2.554, 2.147, 5.578], [8.836, 9.336, 1.954], [3.841, 4.765, 5.32], [8.962, 6.175, 7.183], [7.309, 4.416, 6.421], [9.315, 0.351, 3.619], [5.516, 6.198, 7.327], [1.707, 3.231, 0.422], [0.799, 9.067, 2.286], [4.924, 4.635, 9.252], [9.656, 5.22, 4.854], [10.21, 9.062, 4.974], [8.991, 0.338, 7.85], [5.765, 2.976, 4.359], [1.676, 10.606, 4.008], [8.447, 6.671, 1.75], [7.518, 7.354, 5.443], [10.204, 3.503, 7.147], [5.151, 7.379, 9.984], [8.91, 8.778, 8.897], [9.612, 2.351, 2.166], [0.099, 6.876, 2.992], [2.127, 4.997, 2.88], [7.032, 5.28, 3.798], [6.608, 8.139, 3.206], [4.421, 4.259, 2.497], [6.981, 1.56, 8.944], [6.532, 0.201, 0.662], [10.237, 4.556, 1.228], [1.88, 0.108, 9.867], [4.396, 9.843, 3.693], [3.019, 7.466, 3.133], [2.563, 8.143, 0.339], [0.067, 1.739, 8.912], [3.745, 1.606, 3.453], [4.998, 3.058, 7.112], [5.206, 0.38, 6.02], [6.177, 8.892, 7.454], [0.289, 6.799, 8.15], [5.059, 6.818, 2.159], [2.548, 9.067, 5.725], [2.766, 3.135, 8.592], [0.196, 9.101, 10.672], [8.123, 10.075, 5.886], [4.892, 0.143, 8.97], [2.902, 6.371, 8.398], [7.567, 1.888, 6.467], [3.854, 10.481, 1.147], [2.583, 0.527, 7.299]], "Zr": [[5.106, 0.58, 2.364], [1.257, 8.44, 4.14], [10.118, 7.978, 1.325], [8.181, 9.375, 3.962], [8.28, 0.799, 1.841], [10.68, 2.457, 0.393], [0.304, 1.235, 3.573], [3.423, 3.63, 10.408], [8.898, 2.377, 8.189], [0.066, 4.888, 3.06], [1.76, 8.038, 7.28], [10.293, 10.374, 9.361], [6.672, 0.075, 7.259]]}}, "run_times": ["melt and quench on the learned potential PET-MAD-S 1.6 (with VASP's single points, to correct its pressure), 6 runs (96 to 99 atoms): 3,349 to 8,182 s each on 4 vCPUs (AMD EPYC, Intel Xeon).", "r²SCAN+rVV10 relaxation in VASP, 6 runs (96 to 99 atoms): 535 to 903 s each on 16 vCPUs (AMD EPYC).", "r²SCAN response to a field in VASP, 4 runs (96 to 99 atoms): 1,412 to 2,053 s each on 16 vCPUs (AMD EPYC).", "r²SCAN+rVV10 force constants in VASP, 4 runs (96 to 99 atoms): 1,031 to 1,836 s each on 16 vCPUs (AMD EPYC).", "r²SCAN+rVV10 elastic constants in VASP, 6 runs (96 to 99 atoms): 1,391 to 2,886 s each on 16 vCPUs (AMD EPYC, Intel Xeon).", "HSE06 levels in VASP, 4 runs (96 to 99 atoms): 290 to 626 s each on 16 vCPUs (AMD EPYC, Intel Xeon).", "r²SCAN optical spectrum in VASP, 4 runs (96 to 99 atoms): 887 to 1,224 s each on 16 vCPUs (AMD EPYC)."]}